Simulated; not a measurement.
{"series": "Responses to fields and strains: ZrO2 with 2 X on cation sites, in a cell of 32 formula units, with the dopants filling adjacent cation planes in turn, normal to the polar phase's c axis, stress-free", "what_changes": "the element X", "about": "These values are gathered from the members' own records, and the series may have further members that aren't given here. A pair of members is compared in the methods that have both. The methods disagree on it if two put it in opposite orders, each by more than any stated margin, and it's otherwise too close to tell if one is within that margin. Signs are counted likewise. A percentage is null where the mean size is within the margin. Agreement between methods doesn't show that they're right.", "quantities": [{"quantity": "the polar phase's mean static permittivity", "methods_and_checks": ["DFT, for one domain at 0 K, from structures that the learned potential PET-MAD proposed. Each functional has its own relaxations. Against measurements, the static permittivity of stress-free cells in r²SCAN+rVV10 had errors of −31 to +145% (8 values) in HfO2 and its alloys and −11 to +27% (6 values) in ZrO2 and its alloys."], "members": [{"member": "Si", "r²SCAN+rVV10": 26.8, "r²SCAN": 27.5, "PBEsol": 28.0, "HSE06": 26.2}, {"member": "Ge", "r²SCAN+rVV10": 29.0, "r²SCAN": 29.1, "PBEsol": 28.1, "LDA": 26.3, "HSE06": 27.5}, {"member": "Ce", "r²SCAN+rVV10": 26.6, "r²SCAN": 27.5, "PBEsol": 28.0, "LDA": 26.3, "HSE06": 26.3}], "agreement": {"margin": 0.3, "all methods": {"on_each_member's_sign": {"agree": 3, "disagree": 0}, "on_each_pair's_order": {"agree": 0, "disagree": 0, "too_close_to_tell": 3}}, "r²SCAN against r²SCAN+rVV10": {"on_each_member's_sign": {"agree": 3, "disagree": 0}, "on_each_pair's_order": {"agree": 2, "disagree": 0, "too_close_to_tell": 1}, "mean_difference": 0.567, "mean_absolute_difference_as_percent_of_the_mean_size": 2.1, "mean_absolute_difference_in_changes_between_members_as_percent_of_their_mean_size": 33.3}, "PBEsol against r²SCAN+rVV10": {"on_each_member's_sign": {"agree": 3, "disagree": 0}, "on_each_pair's_order": {"agree": 0, "disagree": 0, "too_close_to_tell": 3}, "mean_difference": 0.567, "mean_absolute_difference_as_percent_of_the_mean_size": 4.2, "mean_absolute_difference_in_changes_between_members_as_percent_of_their_mean_size": 95.8}, "HSE06 against r²SCAN+rVV10": {"on_each_member's_sign": {"agree": 3, "disagree": 0}, "on_each_pair's_order": {"agree": 2, "disagree": 0, "too_close_to_tell": 1}, "mean_difference": -0.8, "mean_absolute_difference_as_percent_of_the_mean_size": 2.9, "mean_absolute_difference_in_changes_between_members_as_percent_of_their_mean_size": 50.0}, "LDA against r²SCAN+rVV10": {"on_each_member's_sign": {"agree": 2, "disagree": 0}, "on_each_pair's_order": {"agree": 0, "disagree": 0, "too_close_to_tell": 1}, "mean_difference": -1.5, "mean_absolute_difference_as_percent_of_the_mean_size": 5.4, "mean_absolute_difference_in_changes_between_members_as_percent_of_their_mean_size": 100.0}}}, {"quantity": "the polar phase's e33, in C/m²", "methods_and_checks": ["DFT, for one domain at 0 K, from structures that the learned potential PET-MAD proposed. Each functional has its own relaxations. Signs are for an axis along the polarisation, as counted from the fluorite structure. This quantity wasn't checked against measurements in HfO2 or ZrO2."], "members": [{"member": "Si", "r²SCAN+rVV10": -1.56, "r²SCAN": -1.48, "PBEsol": -1.22, "HSE06": -1.47}, {"member": "Ge", "r²SCAN+rVV10": -1.83, "r²SCAN": -1.6, "PBEsol": -1.64, "LDA": -1.87, "HSE06": -1.48}, {"member": "Ce", "r²SCAN+rVV10": -1.85, "r²SCAN": -1.62, "PBEsol": -1.72, "LDA": -2.0, "HSE06": -1.5}], "agreement": {"margin": 0.015, "all methods": {"on_each_member's_sign": {"agree": 3, "disagree": 0}, "on_each_pair's_order": {"agree": 2, "disagree": 0, "too_close_to_tell": 1}}, "r²SCAN against r²SCAN+rVV10": {"on_each_member's_sign": {"agree": 3, "disagree": 0}, "on_each_pair's_order": {"agree": 3, "disagree": 0}, "mean_difference": 0.18, "mean_absolute_difference_as_percent_of_the_mean_size": 10.3, "mean_absolute_difference_in_changes_between_members_as_percent_of_their_mean_size": 51.7}, "PBEsol against r²SCAN+rVV10": {"on_each_member's_sign": {"agree": 3, "disagree": 0}, "on_each_pair's_order": {"agree": 3, "disagree": 0}, "mean_difference": 0.22, "mean_absolute_difference_as_percent_of_the_mean_size": 12.6, "mean_absolute_difference_in_changes_between_members_as_percent_of_their_mean_size": 72.4}, "HSE06 against r²SCAN+rVV10": {"on_each_member's_sign": {"agree": 3, "disagree": 0}, "on_each_pair's_order": {"agree": 2, "disagree": 0, "too_close_to_tell": 1}, "mean_difference": 0.263, "mean_absolute_difference_as_percent_of_the_mean_size": 15.1, "mean_absolute_difference_in_changes_between_members_as_percent_of_their_mean_size": 89.7}, "LDA against r²SCAN+rVV10": {"on_each_member's_sign": {"agree": 2, "disagree": 0}, "on_each_pair's_order": {"agree": 1, "disagree": 0}, "mean_difference": -0.095, "mean_absolute_difference_as_percent_of_the_mean_size": 5.2, "mean_absolute_difference_in_changes_between_members_as_percent_of_their_mean_size": 550.0}}}, {"quantity": "the polar phase's d33 with its plane clamped, in pm/V", "methods_and_checks": ["DFT, for one domain at 0 K, from structures that the learned potential PET-MAD proposed. Each functional has its own relaxations. Signs are for an axis along the polarisation, as counted from the fluorite structure. This quantity wasn't checked against measurements in HfO2 or ZrO2."], "members": [{"member": "Si", "r²SCAN+rVV10": -4.59, "r²SCAN": -4.47, "PBEsol": -3.57, "HSE06": -4.37}, {"member": "Ge", "note": "Its own record lists a doubt. The polar phase's softest strain has a modulus of 19 GPa in r²SCAN+rVV10, 33 GPa in r²SCAN, 60 GPa in PBEsol, 71 GPa in LDA and 33 GPa in HSE06, so the constants d that involve it are uncertain.", "r²SCAN+rVV10": -5.15, "r²SCAN": -4.36, "PBEsol": -4.47, "LDA": -4.89, "HSE06": -3.85}, {"member": "Ce", "r²SCAN+rVV10": -5.07, "r²SCAN": -4.33, "PBEsol": -4.81, "LDA": -5.45, "HSE06": -3.82}], "agreement": {"margin": 0.05, "all methods": {"on_each_member's_sign": {"agree": 3, "disagree": 0}, "on_each_pair's_order": {"agree": 0, "disagree": 3}}, "r²SCAN against r²SCAN+rVV10": {"on_each_member's_sign": {"agree": 3, "disagree": 0}, "on_each_pair's_order": {"agree": 0, "disagree": 2, "too_close_to_tell": 1}, "mean_difference": 0.55, "mean_absolute_difference_as_percent_of_the_mean_size": 11.1, "mean_absolute_difference_in_changes_between_members_as_percent_of_their_mean_size": 119.6}, "PBEsol against r²SCAN+rVV10": {"on_each_member's_sign": {"agree": 3, "disagree": 0}, "on_each_pair's_order": {"agree": 2, "disagree": 1}, "mean_difference": 0.653, "mean_absolute_difference_as_percent_of_the_mean_size": 13.2, "mean_absolute_difference_in_changes_between_members_as_percent_of_their_mean_size": 135.7}, "HSE06 against r²SCAN+rVV10": {"on_each_member's_sign": {"agree": 3, "disagree": 0}, "on_each_pair's_order": {"agree": 0, "disagree": 2, "too_close_to_tell": 1}, "mean_difference": 0.923, "mean_absolute_difference_as_percent_of_the_mean_size": 18.7, "mean_absolute_difference_in_changes_between_members_as_percent_of_their_mean_size": 192.9}, "LDA against r²SCAN+rVV10": {"on_each_member's_sign": {"agree": 2, "disagree": 0}, "on_each_pair's_order": {"agree": 0, "disagree": 1}, "mean_difference": -0.06, "mean_absolute_difference_as_percent_of_the_mean_size": 6.3, "mean_absolute_difference_in_changes_between_members_as_percent_of_their_mean_size": 800.0}}}, {"quantity": "the tetragonal phase's mean static permittivity", "methods_and_checks": ["DFT, for one domain at 0 K, from structures that the learned potential PET-MAD proposed. Each functional has its own relaxations. Against measurements, the static permittivity of stress-free cells in r²SCAN+rVV10 had errors of −31 to +145% (8 values) in HfO2 and its alloys and −11 to +27% (6 values) in ZrO2 and its alloys."], "members": [{"member": "Si", "note": "In HSE06 the tetragonal cell has distorted with the cell's own period, and only 67% of the Hf and Zr that could have eight bonds keep them. That can halve its permittivity. The other methods are in a less distorted form.", "r²SCAN+rVV10": 39.6, "r²SCAN": 44.1, "PBEsol": 39.9, "LDA": 33.1, "HSE06": 51.4}, {"member": "Ge", "r²SCAN+rVV10": 38.3, "r²SCAN": 43.2, "PBEsol": 40.1, "LDA": 33.0, "HSE06": 41.2}, {"member": "Ce", "r²SCAN+rVV10": 47.7, "r²SCAN": 55.9, "PBEsol": 50.0, "LDA": 39.3, "HSE06": 52.0}], "agreement": {"margin": 0.4, "all methods": {"on_each_member's_sign": {"agree": 3, "disagree": 0}, "on_each_pair's_order": {"agree": 2, "disagree": 0, "too_close_to_tell": 1}}, "r²SCAN against r²SCAN+rVV10": {"on_each_member's_sign": {"agree": 3, "disagree": 0}, "on_each_pair's_order": {"agree": 3, "disagree": 0}, "mean_difference": 5.87, "mean_absolute_difference_as_percent_of_the_mean_size": 14.0, "mean_absolute_difference_in_changes_between_members_as_percent_of_their_mean_size": 39.4}, "PBEsol against r²SCAN+rVV10": {"on_each_member's_sign": {"agree": 3, "disagree": 0}, "on_each_pair's_order": {"agree": 2, "disagree": 0, "too_close_to_tell": 1}, "mean_difference": 1.47, "mean_absolute_difference_as_percent_of_the_mean_size": 3.5, "mean_absolute_difference_in_changes_between_members_as_percent_of_their_mean_size": 21.3}, "LDA against r²SCAN+rVV10": {"on_each_member's_sign": {"agree": 3, "disagree": 0}, "on_each_pair's_order": {"agree": 2, "disagree": 0, "too_close_to_tell": 1}, "mean_difference": -6.73, "mean_absolute_difference_as_percent_of_the_mean_size": 16.1, "mean_absolute_difference_in_changes_between_members_as_percent_of_their_mean_size": 33.0}, "HSE06 against r²SCAN+rVV10": {"on_each_member's_sign": {"agree": 3, "disagree": 0}, "on_each_pair's_order": {"agree": 3, "disagree": 0}, "mean_difference": 6.33, "mean_absolute_difference_as_percent_of_the_mean_size": 15.1, "mean_absolute_difference_in_changes_between_members_as_percent_of_their_mean_size": 94.7}}}, {"quantity": "the monoclinic phase's mean static permittivity", "methods_and_checks": ["DFT, for one domain at 0 K, from structures that the learned potential PET-MAD proposed. Each functional has its own relaxations. Against measurements, the static permittivity of stress-free cells in r²SCAN+rVV10 had errors of −31 to +145% (8 values) in HfO2 and its alloys and −11 to +27% (6 values) in ZrO2 and its alloys."], "members": [{"member": "Si", "note": "In r²SCAN+rVV10 and r²SCAN the monoclinic cell lies 26 to 28% of the way from the pure phase to the tetragonal phase, so its permittivity can be far from an undistorted one's.", "r²SCAN+rVV10": 18.9, "r²SCAN": 19.2, "PBEsol": 19.6, "LDA": 18.5, "HSE06": 18.6}, {"member": "Ge", "r²SCAN+rVV10": 19.7, "r²SCAN": 20.2, "PBEsol": 20.6, "LDA": 19.4, "HSE06": 19.1}, {"member": "Ce", "r²SCAN+rVV10": 20.7, "r²SCAN": 20.9, "PBEsol": 21.5, "LDA": 20.3, "HSE06": 20.0}], "agreement": {"margin": 0.2, "all methods": {"on_each_member's_sign": {"agree": 3, "disagree": 0}, "on_each_pair's_order": {"agree": 3, "disagree": 0}}, "r²SCAN against r²SCAN+rVV10": {"on_each_member's_sign": {"agree": 3, "disagree": 0}, "on_each_pair's_order": {"agree": 3, "disagree": 0}, "mean_difference": 0.333, "mean_absolute_difference_as_percent_of_the_mean_size": 1.7, "mean_absolute_difference_in_changes_between_members_as_percent_of_their_mean_size": 16.7}, "PBEsol against r²SCAN+rVV10": {"on_each_member's_sign": {"agree": 3, "disagree": 0}, "on_each_pair's_order": {"agree": 3, "disagree": 0}, "mean_difference": 0.8, "mean_absolute_difference_as_percent_of_the_mean_size": 4.0, "mean_absolute_difference_in_changes_between_members_as_percent_of_their_mean_size": 11.1}, "LDA against r²SCAN+rVV10": {"on_each_member's_sign": {"agree": 3, "disagree": 0}, "on_each_pair's_order": {"agree": 3, "disagree": 0}, "mean_difference": -0.367, "mean_absolute_difference_as_percent_of_the_mean_size": 1.9, "mean_absolute_difference_in_changes_between_members_as_percent_of_their_mean_size": 5.6}, "HSE06 against r²SCAN+rVV10": {"on_each_member's_sign": {"agree": 3, "disagree": 0}, "on_each_pair's_order": {"agree": 3, "disagree": 0}, "mean_difference": -0.533, "mean_absolute_difference_as_percent_of_the_mean_size": 2.7, "mean_absolute_difference_in_changes_between_members_as_percent_of_their_mean_size": 22.2}}}]}